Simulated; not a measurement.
{"formula": "FePt6Cu", "space_group": "Fm-3m", "property": "relaxed structure and formation energy", "method": {"name": "r²SCAN", "program": "our DFT code", "known_error": "On magnetic metals in our tests, it missed measured formation enthalpies by 0.08 eV per atom and volumes by 2% on average. Its competing phases and elements may have used any of our builds. Put on one zero, their energies agreed within 0.13 meV per atom in nine of ten, but about one magnetic run in fifty ended in another state."}, "notes": ["A learned potential took the relaxation's first steps, and DFT finished it. No distortion of lower symmetry was looked for, except any that an order of spins or orbitals brings, so the crystal may be unstable against one.", "The values with spin–orbit coupling rest on a further run, with no atom moved and the spins started along c. All the others leave it out. In our tests on six compounds, our DFT code and VASP differed by 0.01 eV per atom on average in the coupling's effect on the formation energy.", "The hull is built from a list of measured and predicted phases of these elements, in the same method. Most of those were relaxed by a learned potential and then loosely by DFT, which in a few left the potential's cell as it was.", "In our tests the cohesive energies of 22 transition metals missed by 0.4 eV per atom on average, and a compound carries its elements' errors in proportion.", "The states at the Fermi level are averaged over about 0.1 eV.", "The formation energy is relative to ferromagnetic bcc Fe, fcc Pt and fcc Cu.", "r²SCAN puts the magnetic metals Cr, Fe and Co too low in energy beside many of their compounds, so one that has been made can seem unstable, most of all where that element is among its competing phases. In our tests, the formation energies of CoSb, Co₂P, Zr₂Co, HfCo₂, FeGe, FeSi and Cr₃Si lay about 0.1 to 0.2 eV per atom above measured ones, but those of Pt's alloys with Cr or Fe (CrPt₃, FePt, FePt₃ and Fe₃Pt) lay about as far below.", "r²SCAN can give a metal moments that are too large, or that the real one lacks, and can choose the wrong order."], "structure": {"cell": {"a": 7.749}, "sites": [["Fe", "4a", 0, 0, 0], ["Pt", "24d", 0, 0.25, 0.25], ["Cu", "4b", 0.5, 0.5, 0.5]], "relaxed_in": "r²SCAN", "before_relaxation": {"source": "a calculated one, made by putting other elements into a structure from the Materials Project or the Crystallography Open Database and relaxing it with the learned potential PET-OMat", "space_group": "Fm-3m", "cell": {"a": 7.765}, "sites": [["Fe", "4a", 0, 0, 0], ["Pt", "24d", 0, 0.25, 0.25], ["Cu", "4b", 0.5, 0.5, 0.5]]}}, "values": {"formation_energy_eV_per_atom": -0.208, "energy_above_hull_meV_per_atom": 16, "cohesive_energy_eV_per_atom": 5.54, "band_gap_eV": 0.0, "states_at_fermi_level_per_eV_per_atom": 0.83, "unenhanced_sommerfeld_coefficient_mJ_per_K2_per_mol_of_atoms": 1.95, "density_g_per_cm3": 18.41, "volume_Å3_per_atom": 14.54, "magnetic_order": "ferromagnetic", "kind_of_order_is_decided_in_this_method": true, "net_moment_μB_per_formula_unit": 4.5, "formation_energy_with_spin_orbit_eV_per_atom": -0.192, "band_gap_with_spin_orbit_eV": 0.0, "states_at_fermi_level_with_spin_orbit_per_eV_per_atom": 0.82, "dimensions_of_bonding": 3, "is_polar": false, "nearest_neighbours_Å": {"Fe–Pt": 2.74, "Pt–Cu": 2.74}, "neighbours": {"Fe": "12 Pt at 2.74 Å [cuboctahedron]", "Pt": "2 Fe at 2.74 Å, 8 Pt at 2.74 Å and 2 Cu at 2.74 Å [cuboctahedron]", "Cu": "12 Pt at 2.74 Å [cuboctahedron]"}, "shortest_distances_of_other_pairs_Å": {"Fe–Cu": 3.87}, "lowest_mixture_of_other_formulas": [{"formula": "Pt3Cu", "space_group": "Cmmm", "share_of_atoms": 0.5, "formation_energy_eV_per_atom": -0.141, "structure_is_from": "Alexandria"}, {"formula": "FePt3", "space_group": "Pm-3m", "share_of_atoms": 0.5, "formation_energy_eV_per_atom": -0.297, "structure_is_from": "the Materials Project"}], "energy_above_that_mixture_meV_per_atom": 11}, "measured": ["Measured on FeCuPt6 (alloy, Pm-3m): saturation moment per atom 0.5125 μB (5 K, SQUID magnetization at 5 T)."], "notes_on_the_results": {"notes": ["The crystal lies 16 meV per atom above another structure of this formula, one from Alexandria in space group P4/mmm. That structure has a formation energy of −0.224 eV per atom and 14.5 Å³ per atom, and is listed with 8 atoms in its primitive cell. On its own mesh of k-points, that structure's gap is zero in r²SCAN."]}, "run_times": {"relaxation_and_ground_state": ["The learned potential PET-OMat, first guess at the structure, which DFT may not use (8 atoms): 11 s on 4 vCPUs (AMD EPYC).", "Our DFT code, r²SCAN single point, 7 runs (8 atoms): from 7 s (7×7×7 k-mesh, light settings) to 20 s (9×9×9 k-mesh, spin-polarised) on 4 vCPUs, summing to 91 s.", "Our DFT code, r²SCAN single point, 4 runs (spin-polarised): from 13 s (16 atoms, 216 k-points, light settings) to 49 s (16 atoms, 512 k-points) on 16 vCPUs (Intel Xeon), summing to 2.4 min.", "Our DFT code, r²SCAN relaxation (8 atoms, 7×7×7 k-mesh, spin-polarised, 4 steps): 20 s on 4 vCPUs (Intel Xeon).", "Our DFT code, r²SCAN relaxation, 2 runs (16 atoms, spin-polarised, 4 steps): 21 s (245 k-points) and 59 s (512 k-points) on 16 vCPUs (Intel Xeon).", "Our DFT code, r²SCAN relaxation, 2 runs (16 atoms, spin-polarised): 9.3 min (245 k-points, 5 steps) and 17 min (392 k-points, 3 steps) on 16 vCPUs (Intel Xeon).", "Our DFT code, r²SCAN single point (16 atoms, 392 k-points, spin-polarised): 4.5 min on 16 vCPUs (Intel Xeon).", "Our DFT code, r²SCAN single point with band energies (8 atoms, 1,024 k-points, bands at 72 k-points, spin-polarised): 13 s on 16 vCPUs (Intel Xeon).", "Our DFT code, r²SCAN single point with density of states (8 atoms, 6×6×6 k-mesh, 12×12×12 k-mesh for the density of states, spin-polarised): 12 s on 4 vCPUs (Intel Xeon).", "Our DFT code, r²SCAN+SOC single point with density of states (8 atoms, 6×6×6 k-mesh, 12×12×12 k-mesh for the density of states): 45 s on 16 vCPUs (Intel Xeon).", "Together these used 9.6 vCPU-hours."]}}